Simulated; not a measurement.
{"formula": "Fe3Pt7", "space_group": "C2/m", "property": "Bader charges", "method": {"name": "r²SCAN, with Bader's analysis of the density", "program": "our DFT code", "known_error": "In our tests on over 100 crystals, our DFT code's and VASP's mean charges of an element differed by 0.01 e in the median, and by about 0.3 e at most, in perchlorates, where our DFT code's match a calculation with all the electrons."}, "notes": ["Sites are numbered by element in the order of the structure's list, and are given only where an element's atoms differ by 0.05 e or more.", "A Bader charge is not an oxidation state: in a salt it's usually smaller, and in an alloy it also counts how the atoms share the space.", "Our own script averages the atoms' charges, and gives any maximum of the density on a bond between two like atoms of a non-metal or metalloid to those atoms.", "Electrons between the atoms, as in an electride, count as an atom's unless the density has a maximum there.", "The values leave out spin–orbit coupling.", "The remaining notes are on the crystal's structure and ground state.", "r²SCAN puts the magnetic metals Cr, Fe and Co too low in energy beside many of their compounds, so one that has been made can seem unstable, most of all where that element is among its competing phases.", "r²SCAN can give a metal moments that are too large, or that the real one lacks, and can choose the wrong order."], "structure": {"cell": {"a": 12.458, "b": 7.736, "c": 6.053, "beta": 91.43}, "sites": [["Fe", "4g", 0, 0.2325, 0], ["Fe", "4i", 0.2489, 0, 0.515], ["Fe", "4i", 0.3421, 0, 0.0996], ["Pt", "4i", 0.0528, 0, 0.3053], ["Pt", "4i", 0.1498, 0, 0.8908], ["Pt", "4i", 0.452, 0, 0.7426], ["Pt", "8j", 0.0999, 0.2685, 0.6054], ["Pt", "8j", 0.1997, 0.2471, 0.2029]], "relaxed_in": "r²SCAN", "starting_structure": "a calculated one from the Alexandria database"}, "values": {"mean_charges_e": {"Fe": 0.94, "Pt": -0.4}, "charges_of_unlike_sites_e": {"Pt1": -0.31, "Pt2": -0.37, "Pt3": -0.48, "Pt4": -0.38, "Pt5": -0.45}, "mean_basin_volumes_Å3": {"Fe": 9.7, "Pt": 16.7}}, "ground_state": {"method": "r²SCAN", "program": "our DFT code", "energy_above_hull_meV_per_atom": 39, "magnetic_order": "ferromagnetic"}, "run_times": {"this_property": ["Our DFT code, r²SCAN single point with Bader charges (20 atoms, 320 k-points, spin-polarised): 2.7 min on 16 vCPUs (AMD EPYC)."]}}